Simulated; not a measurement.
{"formula": "RhSF", "space_group": "P3m1", "property": "lattice thermal conductivity", "of": {"temperature_K": 300}, "method": {"name": "the phonons' Boltzmann equation with three-phonon, four-phonon and isotope scattering, and wave-like tunnelling between branches, on forces from r²SCAN+rVV10", "program": "The DFT code, phono3py 4.13 and FourPhonon 1.3, with our own scripts for the force constants", "known_error": "In our test of r²SCAN+rVV10 near 300 K on 14 crystals of layers or chains, and none of molecules, it was typically a factor of 1.4 from the measured value, and mostly too high."}, "notes": ["The crystal is taken as perfectly ordered, and any mixing of its elements on one kind of site, as in a solid solution, would usually lower the conductivity, and greatly if their masses differ widely.", "The conductivity is a mean over directions, for the perfect lattice as it is at 0 K, whether or not that survives to this temperature.", "The force constants were fitted to the forces in 128 randomly displaced supercells, with Born charges found by perturbation theory with r²SCAN.", "Across weak bonds the value is the least sure: in three layered crystals, other random supercells moved it by 11 to 24%, and the ratio of the best direction to the worst by up to 37%.", "The strongest bonds set the cubic forces' share, which says little of a loosely held atom.", "The carriers' medians are weighted by the heat that each mode carries, and that of the free path needn't be the product of the other two. These medians follow whichever modes still carry the heat, so more scattering can raise them.", "The carriers' speed along a direction is only its part that way, and the figures that name no direction are of the mean.", "Branches are counted from the lowest at each wavevector.", "The phonons' mesh has 5,733 wavevectors, and a listed mode's share of the heat is that of all its equivalent wavevectors together. The modes nearest Γ also stand for the longer waves that the mesh misses, so their shares, and those of the lowest frequencies, depend on the mesh.", "The grains' walls are taken to scatter every phonon. The values by axis within one grain have the bulk crystal's tunnelling.", "Wavevectors q are in the reciprocal axes of the conventional cell.", "The remaining notes are on the crystal's structure and ground state.", "In our tests on compounds of Rh, Ir, Pd, Pt or Au with oxygen or a halogen, the gap in r²SCAN+rVV10 was typically 30 to 50% narrower than HSE06's, which may itself be too wide."], "values": {"conductivity_W_per_m_K": 36, "conductivity_by_axis_W_per_m_K": {"a": 53, "b": 53, "c": 3.5}, "isotopically_pure_conductivity_W_per_m_K": 36, "conductivity_in_100_nm_grains_W_per_m_K": 20, "conductivity_by_axis_within_one_100_nm_grain_W_per_m_K": {"a": 30, "b": 30, "c": 1.6}, "frequency_below_which_heat_is_carried_in_100_nm_grains_cm-1": {"50%": 109, "90%": 179}, "percent_of_heat_by_the_lowest_three_branches_in_100_nm_grains": 97, "lattice_thermal_diffusivity_mm2_per_s": 15, "isochoric_heat_capacity_MJ_per_m3_K": 2.37, "heat_carriers": {"median_free_path_nm": 62, "median_speed_km_per_s": 3.3, "median_lifetime_ps": 15, "percent_of_heat_capacity_that_carries_half_the_heat": 5.3}, "heat_carriers_along_the_best_direction": {"median_speed_km_per_s": 2.8, "median_lifetime_ps": 15, "percent_of_heat_capacity_that_carries_half_the_heat": 3.2}, "heat_carriers_along_the_worst_direction": {"median_speed_km_per_s": 1.3, "median_lifetime_ps": 43, "percent_of_heat_capacity_that_carries_half_the_heat": 0.29}, "frequency_below_which_heat_is_carried_cm-1": {"50%": 94, "90%": 164}, "percent_of_heat_by_frequency_cm-1": {"0 to 20": 5, "20 to 40": 13, "40 to 60": 7, "60 to 80": 10, "80 to 100": 19, "100 to 120": 15, "120 to 140": 12, "140 to 160": 8, "160 to 180": 5, "180 to 200": 2, "over 200": 4}, "percent_of_heat_by_branch": {"1": 25, "2": 36, "3": 37, "4": 0, "5": 0, "6": 0, "7 to 9": 1}, "modes_that_carry_the_most_heat": [{"branch": 3, "at": "q = (1/21, 0, 0)", "equivalent_wavevectors": 6, "frequency_cm-1": 32, "speed_km_per_s": 5.8, "lifetime_ps": 170, "percent_of_heat": 3.3}, {"branch": 3, "at": "q = (1/21, 0, 1/13)", "equivalent_wavevectors": 6, "frequency_cm-1": 33, "speed_km_per_s": 4.9, "lifetime_ps": 170, "percent_of_heat": 2.1}, {"branch": 2, "at": "q = (0, 1/21, 1/13)", "equivalent_wavevectors": 6, "frequency_cm-1": 19, "speed_km_per_s": 3.0, "lifetime_ps": 450, "percent_of_heat": 2.0}, {"branch": 2, "at": "q = (1/21, 0, 0)", "equivalent_wavevectors": 6, "frequency_cm-1": 19, "speed_km_per_s": 3.5, "lifetime_ps": 240, "percent_of_heat": 1.7}, {"branch": 2, "at": "q = (1/21, 1/21, 1/13)", "equivalent_wavevectors": 12, "frequency_cm-1": 36, "speed_km_per_s": 3.7, "lifetime_ps": 86, "percent_of_heat": 1.0}, {"branch": 3, "at": "q = (0, 1/21, 1/13)", "equivalent_wavevectors": 6, "frequency_cm-1": 39, "speed_km_per_s": 5.5, "lifetime_ps": 55, "percent_of_heat": 0.8}, {"branch": 3, "at": "q = (2/21, 1/21, 0)", "equivalent_wavevectors": 12, "frequency_cm-1": 83, "speed_km_per_s": 5.5, "lifetime_ps": 33, "percent_of_heat": 0.7}, {"branch": 2, "at": "q = (1/21, 1/21, 2/13)", "equivalent_wavevectors": 12, "frequency_cm-1": 38, "speed_km_per_s": 3.5, "lifetime_ps": 75, "percent_of_heat": 0.7}], "heat_capacity_weighted_anharmonic_linewidth_percent_of_frequency": 0.81, "cubic_forces_at_classical_thermal_displacements_percent_of_harmonic": 15, "four_phonon_percent_of_heat_carrying_phonons_scattering": 5, "tunnelling_percent_of_conductivity": 0}, "structure": {"cell": {"a": 3.276, "c": 4.817}, "sites": [["Rh", "1a", 0, 0, 0], ["S", "1b", "1/3", "2/3", 0.2467], ["F", "1c", "2/3", "1/3", 0.7524]], "relaxed_in": "r²SCAN+rVV10", "starting_structure": "a guess, made by putting other elements into another crystal's structure, and relaxing or resizing it with learned potentials"}, "ground_state": {"method": "r²SCAN+rVV10", "program": "dft", "energy_above_hull_meV_per_atom": 0, "magnetic_order": "none"}, "notes_on_the_results": {"notes": ["The conductivity would be 8% higher without four-phonon scattering, and 16% lower in the relaxation-time approximation.", "Our own correction for the longest sound waves, which phono3py's mesh samples poorly, gives 5% of the conductivity.", "By the fitted force constants, the lowest optical mode at Γ is 253 cm⁻¹, moving the atoms mostly perpendicular to c, with 86% of its kinetic energy on F; and the lowest mode of the waves that double the cell, at A, is 41 cm⁻¹, moving the atoms mostly perpendicular to c, with 70% of its kinetic energy on Rh and 21% on S.", "A separate calculation of its harmonic spectrum, by frozen waves, found no imaginary mode at its own wavevectors."]}, "run_times": {"this_property": ["Drawing of randomly displaced supercells: 1 s on 4 vCPUs (AMD EPYC).", "r²SCAN+rVV10 single point, 40 runs: from 7 s (24 atoms, 24 k-points) to 19 s (30 atoms, 3×3×3 k-mesh) on 16 vCPUs (AMD EPYC), summing to 6.9 min.", "r²SCAN+rVV10 single point, 92 runs: from 7 s (18 atoms, 18 k-points) to 26 s (21 atoms, 25 k-points) on 4 vCPUs (AMD EPYC), summing to 21 min.", "r²SCAN DFPT permittivity and Born charges with their ground state (3 atoms, 384 k-points, further k-points of its own for the field's response): 7 s on 4 vCPUs (AMD EPYC).", "phono3py and FourPhonon, phonon Boltzmann transport with three-phonon scattering and randomly sampled four-phonon processes, after a fit of force constants to given forces (3 atoms, 5,733 three-phonon q-points): 6.0 min on 16 vCPUs (AMD EPYC).", "Together these used 4.9 vCPU-hours."]}}